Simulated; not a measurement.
{"formula": "MgCoGa", "space_group": "I4mm", "property": "magnetic ground state among collinear orders", "method": {"name": "r²SCAN", "program": "dft", "known_error": "On metals of V to Ni other than oxides and halides in our tests, it told rightly whether a magnet has a net moment or is an antiferromagnet in 82 of 96, made strong magnets' net moments 14% too large on average, and gave moments to 13 of 22 that have no magnetic order. Its competing phases and elements may have used any of our builds. Put on one zero, their energies agreed within 0.13 meV per atom in nine of ten, but about one magnetic run in fifty ended in another state."}, "notes": ["The moments are spins alone, and a site's is that within a sphere whose radius is about 0.4 of its atom's shortest bond.", "r²SCAN puts the magnetic metals Cr, Fe and Co too low in energy beside many of their compounds, so one that has been made can seem unstable, most of all where that element is among its competing phases.", "Plain r²SCAN's moments in the antiferromagnetic metals that we tested were about right where the measured ones are large, but 1 to 2 μB too high where those are about 2 μB or less. Plain r²SCAN also gives moments, small or large, to many metals that have no magnetic order."], "caution": "Some of these results are doubtful; see the notes after them.", "structure": {"cell": {"a": 3.07, "c": 9.219}, "sites": [["Mg", "2a", 0, 0, 0], ["Co", "2a", 0, 0, 0.3258], ["Ga", "2a", 0, 0, 0.7003]], "relaxed_in": "r²SCAN", "starting_structure": "a calculated one from the Alexandria database"}, "values": {"magnetic_order": "antiferromagnetic", "kind_of_order_is_decided_in_this_method": true, "net_moment_μB_per_formula_unit": 0.0, "site_moments_μB": {"Co": [1.23, -1.23]}, "list_of_orders": [{"order": "spins opposed in none of the Co–Co pairs at 3.05 Å, none at 4.32 Å and all at 5.10 Å", "energy_meV_per_magnetic_atom": -7.9}, {"order": "spins opposed in none of the Co–Co pairs at 3.05 Å, none at 4.32 Å and half at 5.10 Å (1.0 μB on Co)", "energy_meV_per_magnetic_atom": -7.1}, {"order": "the ground state's order (spins opposed in half of the Co–Co pairs at 3.05 Å, all at 4.32 Å and half at 5.10 Å)", "energy_meV_per_magnetic_atom": -5.2}, {"order": "parallel spins (0.9 μB on Co)", "energy_meV_per_magnetic_atom": 0}, {"order": "spins opposed in all of the Co–Co pairs at 3.05 Å, none at 4.32 Å and half at 5.10 Å", "energy_meV_per_magnetic_atom": 58}]}, "ground_state": {"method": "r²SCAN", "program": "dft", "energy_above_hull_meV_per_atom": 123}, "notes_on_the_results": {"notes": ["By their coarse meshes of k-points, the list's energies can be several meV off.", "The crystal lies 123 meV per atom above another structure of this formula, one from OQMD in space group Imma.", "Spins are opposed in half of the Co–Co pairs at 3.07 Å and in all at 4.34 Å. The spins form alternating (101) layers, 2.9 Å apart.", "This is the lowest state found from eight collinear starts. The list's distances and energies, per Co, are from rougher runs with fewer k-points, on the structure relaxed from parallel spins. With the two compared states relaxed and with the full k-points, this state lies 26 meV per Co below parallel spins. The order that is lowest in the list has no final run to set against this one, so the pattern of the opposed spins is in doubt. The list leaves out further states, from +20 up.", "In its magnetic order, a distortion strains the crystal by up to 2.0%, which is averaged out in the structure that is given."]}}